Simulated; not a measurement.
{"formula": "Li2CdMoF8", "space_group": "C2/m", "property": "band gap", "method": {"name": "HSE06, without phonons or spin–orbit coupling", "program": "dft", "known_error": "In our one test on a magnet of a 4d or 5d metal HSE06's gap was about 2 eV wider than the measured one, and in 44 magnetic insulators of 3d metals it missed by 0.7 eV on average."}, "notes": ["The least direct gap is taken within one spin.", "HSE06's band edges were sought on its k-mesh, at points where the ground state's bands lie at or near their edges, and where its own levels pointed to a narrower gap. So a place that symmetry doesn't fix is usually taken from those bands, and is only rough.", "An atomic sphere holds only a third to three quarters of a 4d or 5d ion's spin.", "Coordinates of k are in the reciprocal axes of the conventional cell.", "The remaining notes are on the crystal's structure and ground state.", "The gap in r²SCAN+U may be too narrow, but a U on Mo or W can also open a gap in a crystal that is really a metal.", "r²SCAN+U can choose the wrong magnetic order, or give one to a crystal that really has none.", "With a U, an order of the d orbitals can distort a crystal far more than it really does."], "caution": "The crystal's structure or ground state is in some doubt; see the notes after the results.", "values": {"band_gap_eV": 2.25, "gap_type": "indirect", "valence_top_at": "Γ", "conduction_bottom_at": "zone-boundary point k = (0, 1, 0.5)", "least_direct_gap_eV": 2.41, "least_direct_gap_at": "near k = (0.27, 0.67, 0.33)", "sizes_of_the_largest_moments_within_atomic_spheres_μB": {"Mo": 1.08}}, "structure": {"cell": {"a": 6.423, "b": 6.754, "c": 6.833, "beta": 90.73}, "sites": [["Li", "4i", 0.4962, 0, 0.2121], ["Cd", "2a", 0, 0, 0], ["Mo", "2c", 0, 0, 0.5], ["F", "4g", 0, 0.3124, 0], ["F", "4h", 0, 0.2842, 0.5], ["F", "4i", 0.2043, 0, 0.7162], ["F", "4i", 0.2053, 0, 0.2766]], "relaxed_in": "r²SCAN+U (U = 2.7 eV on Mo)", "starting_structure": "a calculated one from the Alexandria database"}, "ground_state": {"method": "r²SCAN+U", "program": "dft", "energy_above_hull_meV_per_atom": 57, "band_gap_eV": 1.91, "magnetic_order": "ferromagnetic", "kind_of_order_is_decided_in_this_method": false}, "notes_on_the_results": {"notes": ["Both edges belong to the majority spin.", "The remaining notes are on the crystal's structure and ground state.", "The crystal's structure is within 0.1 Å of space group Cmmm.", "The crystal's relaxation began in space group Cmmm with 12 atoms in the primitive cell, and didn't keep that symmetry.", "The magnetic order is undecided, since the lowest states are too close to rank with confidence.", "The gap depends on the order: in r²SCAN+U and on the same k-points, another state, with opposed spins and no net moment, has a gap that is 0.13 eV wider."]}, "run_times": {"this_property": ["HSE06 single point with band energies, 2 runs (12 atoms, 45 k-points, bands at 6 k-points, spin-polarised): 37 s each on 16 vCPUs (Intel Xeon).", "PBEsol+U single point, 2 runs (12 atoms, 30 k-points, spin-polarised): 10 to 11 s each on 4 vCPUs (Intel Xeon).", "PBEsol+U search for the lowest filling of the orbitals (12 atoms, 30 k-points, spin-polarised, light settings): 2.3 min on 4 vCPUs (Intel Xeon).", "Together these used 30 vCPU-minutes."]}}